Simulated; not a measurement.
{"formula": "C10H24CuN4O14", "space_group": "P-1", "property": "electric field gradients and quadrupole couplings", "method": {"name": "r²SCAN+rVV10", "program": "dft", "known_error": "In our tests on 74 crystals, none a known magnet or with a U, 83 quadrupole couplings lay typically 10% from the measured ones, but small ones can be far off, and in four salts with nearly degenerate d orbitals Fe's Mössbauer splittings were mostly 1.6 to 3 times too large."}, "notes": ["The gradients are for atoms at rest. Vzz is the tensor's principal value of largest size. A coupling is the size of eQVzz/h, for the isotope's tabulated quadrupole moment Q (Stone, IAEA, INDC(NDS)-0833, 2021). A site's number counts its element's sites in the structure's order.", "The gradients are those of the magnetic state, whose order, uneven filling of the orbitals or slight distortion can give a site a gradient or an asymmetry that the structure's symmetry forbids. Where it makes a site's atoms differ, the largest is given. An NQR line leaves out the hyperfine field of that order, which would split it.", "Our tests had no ²H, and no ¹⁴N in a molecule. Where water or a CH₃, NH₃ or NH₄ group turns, a measured coupling is an average, and can be far smaller.", "The remaining notes are on the crystal's structure and ground state.", "r²SCAN binds monovalent Cu in oxides too weakly against divalent Cu and the metal, by about 0.1 eV for each Cu atom in our test against measurement. So it makes Cu₂O unstable against CuO and Cu, though the real one is stable.", "Without a U, the gap in r²SCAN+rVV10 of a compound with moments on an open d shell can be several times too narrow.", "r²SCAN+rVV10 can choose the wrong magnetic order, or give one to a crystal that really has none."], "caution": "Some of these results are doubtful; see the notes after them.", "structure": {"cell": {"a": 6.582, "b": 7.501, "c": 10.055, "alpha": 72.33, "beta": 85.34, "gamma": 69.85}, "sites": [["N", "2i", 0.0664, 0.2915, 0.3857], ["N", "2i", 0.4759, 0.3804, 0.3788], ["H", "2i", -0.0336, 0.4387, 0.3507], ["H", "2i", -0.0266, 0.2018, 0.3966], ["H", "2i", 0.1232, 0.2696, 0.4844], ["H", "2i", 0.1783, 0.3804, 0.9215], ["H", "2i", 0.1825, 0.2397, 0.1947], ["H", "2i", 0.2159, 0.5766, 0.9158], ["H", "2i", 0.2603, 0.5359, 0.2099], ["H", "2i", 0.3532, 0.0879, 0.3425], ["H", "2i", 0.3371, 0.8179, 0.2087], ["H", "2i", 0.398, 0.7443, 0.5772], ["H", "2i", 0.4891, 0.3489, 0.179], ["H", "2i", 0.5298, 0.2241, 0.9182], ["Cu", "1a", 0, 0, 0], ["C", "2i", 0.1337, 0.1909, 0.7529], ["C", "2i", 0.1399, 0.989, 0.7404], ["C", "2i", 0.248, 0.2391, 0.2908], ["C", "2i", 0.3695, 0.3854, 0.2566], ["C", "2i", 0.428, 0.5272, 0.4356], ["O", "2i", 0.0695, 0.2221, 0.8693], ["O", "2i", 0.1039, 0.8693, 0.8527], ["O", "2i", 0.1756, 0.9574, 0.6254], ["O", "2i", 0.1858, 0.3091, 0.6523], ["O", "2i", 0.2781, 0.433, 0.9504], ["O", "2i", 0.2856, 0.6924, 0.3946], ["O", "2i", 0.3547, 0.8788, 0.1102]], "relaxed_in": "r²SCAN+rVV10", "starting_structure": "a measured one from the Crystallography Open Database"}, "values": {"sites": {"N1": {"Vzz_1e21_V_per_m2": 2.25, "asymmetry": 0.09, "isotope": "14N", "quadrupole_coupling_size_MHz": 1.11, "highest_NQR_line_MHz": 0.861}, "N2": {"Vzz_1e21_V_per_m2": -6.04, "asymmetry": 0.46, "isotope": "14N", "quadrupole_coupling_size_MHz": 2.99, "highest_NQR_line_MHz": 2.58}, "H1": {"Vzz_1e21_V_per_m2": 2.55, "asymmetry": 0.04, "isotope": "2H", "quadrupole_coupling_size_MHz": 0.177, "highest_NQR_line_MHz": 0.134}, "H2": {"Vzz_1e21_V_per_m2": 2.69, "asymmetry": 0.05, "isotope": "2H", "quadrupole_coupling_size_MHz": 0.186, "highest_NQR_line_MHz": 0.141}, "H3": {"Vzz_1e21_V_per_m2": 2.68, "asymmetry": 0.06, "isotope": "2H", "quadrupole_coupling_size_MHz": 0.185, "highest_NQR_line_MHz": 0.141}, "H4": {"Vzz_1e21_V_per_m2": 3.68, "asymmetry": 0.12, "isotope": "2H", "quadrupole_coupling_size_MHz": 0.254, "highest_NQR_line_MHz": 0.199}, "H5": {"Vzz_1e21_V_per_m2": 2.68, "asymmetry": 0.07, "isotope": "2H", "quadrupole_coupling_size_MHz": 0.185, "highest_NQR_line_MHz": 0.142}, "H6": {"Vzz_1e21_V_per_m2": 3.96, "asymmetry": 0.12, "isotope": "2H", "quadrupole_coupling_size_MHz": 0.273, "highest_NQR_line_MHz": 0.213}, "H7": {"Vzz_1e21_V_per_m2": 2.65, "asymmetry": 0.05, "isotope": "2H", "quadrupole_coupling_size_MHz": 0.183, "highest_NQR_line_MHz": 0.14}, "H8": {"Vzz_1e21_V_per_m2": 2.67, "asymmetry": 0.07, "isotope": "2H", "quadrupole_coupling_size_MHz": 0.185, "highest_NQR_line_MHz": 0.142}, "H9": {"Vzz_1e21_V_per_m2": 3.83, "asymmetry": 0.13, "isotope": "2H", "quadrupole_coupling_size_MHz": 0.265, "highest_NQR_line_MHz": 0.207}, "H10": {"Vzz_1e21_V_per_m2": 3.25, "asymmetry": 0.15, "isotope": "2H", "quadrupole_coupling_size_MHz": 0.224, "highest_NQR_line_MHz": 0.177}, "H11": {"Vzz_1e21_V_per_m2": 2.74, "asymmetry": 0.05, "isotope": "2H", "quadrupole_coupling_size_MHz": 0.189, "highest_NQR_line_MHz": 0.144}, "H12": {"Vzz_1e21_V_per_m2": 3.76, "asymmetry": 0.11, "isotope": "2H", "quadrupole_coupling_size_MHz": 0.26, "highest_NQR_line_MHz": 0.202}, "Cu": {"Vzz_1e21_V_per_m2": -17.9, "asymmetry": 0.21, "Vzz_axis": "at 90° to its shortest bond (to O)", "isotope": "63Cu", "quadrupole_coupling_size_MHz": 95.0, "highest_NQR_line_MHz": 47.8}, "C1": {"Vzz_1e21_V_per_m2": 3.69, "asymmetry": 0.37}, "C2": {"Vzz_1e21_V_per_m2": 3.7, "asymmetry": 0.37}, "C3": {"Vzz_1e21_V_per_m2": 3.79, "asymmetry": 0.31}, "C4": {"Vzz_1e21_V_per_m2": 3.24, "asymmetry": 0.46}, "C5": {"Vzz_1e21_V_per_m2": 3.34, "asymmetry": 0.29}, "O1": {"Vzz_1e21_V_per_m2": 9.35, "asymmetry": 0.83, "isotope": "17O", "quadrupole_coupling_size_MHz": 5.79, "highest_NQR_line_MHz": 1.57}, "O2": {"Vzz_1e21_V_per_m2": 9.36, "asymmetry": 0.99, "isotope": "17O", "quadrupole_coupling_size_MHz": 5.79, "highest_NQR_line_MHz": 1.54}, "O3": {"Vzz_1e21_V_per_m2": -13.3, "asymmetry": 0.32, "isotope": "17O", "quadrupole_coupling_size_MHz": 8.23, "highest_NQR_line_MHz": 2.42}, "O4": {"Vzz_1e21_V_per_m2": -12.4, "asymmetry": 0.37, "isotope": "17O", "quadrupole_coupling_size_MHz": 7.7, "highest_NQR_line_MHz": 2.25}, "O5": {"Vzz_1e21_V_per_m2": -14.3, "asymmetry": 0.82, "isotope": "17O", "quadrupole_coupling_size_MHz": 8.82, "highest_NQR_line_MHz": 2.41}, "O6": {"Vzz_1e21_V_per_m2": -13.6, "asymmetry": 0.46, "isotope": "17O", "quadrupole_coupling_size_MHz": 8.4, "highest_NQR_line_MHz": 2.43}, "O7": {"Vzz_1e21_V_per_m2": -14.1, "asymmetry": 0.81, "isotope": "17O", "quadrupole_coupling_size_MHz": 8.7, "highest_NQR_line_MHz": 2.37}}}, "ground_state": {"method": "r²SCAN+rVV10", "program": "dft", "energy_above_hull_meV_per_atom": 117, "magnetic_order": "ferromagnetic", "kind_of_order_is_decided_in_this_method": false}, "notes_on_the_results": {"notes": ["By Löwdin's projections, Cu's d orbitals hold 9.27 electrons, and dxy + dx²−y² − (dxz + dyz)/2 − dz² is −0.65, with z along the axis of Vzz. These counts move charge from anions to cations, so they compare only between sites with like neighbours, and to about 0.03 electron. A positive imbalance makes Vzz more positive, but uneven p orbitals, which aren't counted, often outweigh it.", "Where the asymmetry is near 1, Vzz's sign and axis say little.", "The remaining notes are on the crystal's structure and ground state.", "The crystal's relaxation moved far from the starting structure.", "Its volume ends 6% smaller than in the measured structure from which it began. The calculation leaves out thermal and zero-point expansion.", "The magnetic order is undecided, since the lowest states are too close to rank with confidence."]}, "run_times": {"this_property": ["r²SCAN+rVV10 single point with electric field gradients (53 atoms, 112 k-points, spin-polarised): 88 s on 16 vCPUs (AMD EPYC).", "r²SCAN+rVV10 single point (53 atoms, 112 k-points, spin-polarised): 1.9 min on 16 vCPUs (AMD EPYC).", "Together these used 55 vCPU-minutes."]}}